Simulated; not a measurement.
{"molecule": "GeClI3", "what": "The cross section and rate for the ionisation of chlorotriiodogermane by electrons, with its polarisability, in the gas", "formula": "ClGeI3", "about": "Each species is calculated as one molecule in vacuum, in its lowest form found. Molecules are chosen to fill series, and some have never been made.", "series": ["The ions of MClI3, in the gas", "The ions of GeI3X, in the gas", "The ions of GeClX3, in the gas", "The ions of GeCl₄₋ₙIₙ, in the gas", "The ions of GeClIₙ, in the gas"], "method": {"structure": "The lowest form found of the neutral, a singlet, from starts that the learned potential OrbMol-v2 proposed. It was relaxed in ωB97X-D3(BJ), in PySCF.", "cross_section": "The binary-encounter-Bethe (BEB) model of Kim and Rudd (Phys. Rev. A 50, 3954), a formula with no fitted constant, on the binding and kinetic energies of Hartree–Fock orbitals from PySCF 2.15.1. Those are in def2-TZVP. The level with the largest share (70%) of the orbital that ωB97X-D3(BJ)'s ion lacks is moved to ωB97M-V's vertical ionisation energy, as is any that lies above that, and the others keep Hartree–Fock's energies, which are often too deep. The rates depend strongly on those levels, so they're rougher than the peak. It's the total over all the ions that a collision gives, but leaves out excitation followed by autoionisation. Orbitals of like energies are listed together. Atoms beyond Ne have that basis uncontracted, and SBKJC core potentials, after Huo and Kim (Chem. Phys. Lett. 319, 576). Ionisation from those cores is left out.", "on_G₀W₀'s_levels": "The same sum, on ωB97X-D3(BJ)'s orbitals in that basis, with their binding energies from PySCF's G₀W₀ (density-fitted, by analytic continuation), and with no level moved. Each estimates a band of the photoelectron spectrum, without spin–orbit coupling, though beyond about 20 eV a real band often breaks up into satellites. Levels that DFT puts deeper than 40 eV only keep DFT's energies, and are marked so. A level's make-up is Löwdin's, in the free atoms' orbitals.", "dipole_and_polarisability": "ωB97M-V without its VV10 term, in PySCF, with all electrons in x2c-TZVPPall and diffuse functions. The polarisability is the electronic part alone, from the dipole in small static fields."}, "checks_against_measurements": ["On 13 measured peak cross sections of main-group molecules (etchants, CO2 and halides of Si, Ga, Ge and Sn), BEB on Hartree–Fock's levels is off by a mean of 1.54 Å² (20.6%), and it misses the limits that were set beforehand (20% in values, 50% in their differences, and 85% of those with the right sign). Its mean signed error is -9.8%, and its largest is 3.71 Å². Its differences between related molecules are 38% off, and 10 of the 11 that are clearly not zero have the right sign. On those 13, BEB on G₀W₀'s levels is off by 22.7%, and misses the limits too. On 7 more (alcohols, oxides of nitrogen and C2H2), which are too few to judge, the two are off by 12.5% and 20.6%, or 16.1% and 19.5% with a rough value for SiMe4.", "The rates, and the cross sections away from the peak, aren't checked.", "On 240 measured photoelectron bands up to 20 eV, of 50 small closed-shell molecules with no metal (matched in order), G₀W₀ is off by a mean of 0.24 eV (1.6%) and at most 1.0 eV, which passes the limit of 3% that was set beforehand. On 58 measured first bands of closed shells, many with heavy atoms, G₀W₀ is off by a mean of 0.15 eV (1.3%) and at most 0.5 eV, which passes the limit of 3% that was set beforehand. Radicals' aren't checked.", "On 16 measured polarisabilities (of hydrides, halides, three metallocenes and OsO4), ωB97M-V is off by a mean of 0.31 Å³ (3.6%), which passes the limit of 6% that was set beforehand, as do its trends. It had no case like this one, so this counts as unchecked."], "vertical_ionisation_energy_eV": {"ωB97M-V": 9.71, "PBE0-D3(BJ)": 9.27, "r²SCAN-D4": 9.07, "B2GP-PLYP-D3(BJ)": 9.6, "CCSD(T)": 9.58}, "Hartree–Fock_orbitals_[binding_eV,kinetic_eV,electrons]": [[10.3, 14.2, 2, "moved to the ionisation energy"], [10.5, 14.1, 4], [11.1, 13.8, 6], [12.4, 17.3, 4], [14.1, 17.4, 4], [14.5, 17.8, 2], [18.7, 13.8, 2], [24.8, 10.4, 4], [26.1, 9.0, 2], [30.3, 13.4, 2]], "BEB_cross_section_Å²": {"10 eV": 0.0601, "12 eV": 1.44, "15 eV": 5.09, "20 eV": 10.6, "30 eV": 16.8, "50 eV": 20.5, "70 eV": 20.4, "100 eV": 18.8, "200 eV": 13.8, "500 eV": 7.57, "1000 eV": 4.47}, "its_peak": {"eV": 58, "Å²": 20.7}, "BEB_rate_coefficient_for_Maxwellian_electrons_m³_per_s": {"kT = 2 eV": {"value": 7.8e-16, "with_the_methods'_highest_and_lowest_ionisation_energies": [7.8e-16, 8.9e-16]}, "kT = 3 eV": {"value": 6.2e-15, "with_the_methods'_highest_and_lowest_ionisation_energies": [6.2e-15, 6.8e-15]}, "kT = 5 eV": {"value": 3.8e-14, "with_the_methods'_highest_and_lowest_ionisation_energies": [3.8e-14, 4e-14]}, "kT = 10 eV": {"value": 1.7e-13, "with_the_methods'_highest_and_lowest_ionisation_energies": [1.7e-13, 1.8e-13]}}, "on_G₀W₀'s_levels": {"G₀W₀_levels_[binding_eV,kinetic_eV,electrons,make-up]": [[10.0, 14.4, 6, "98% I 5p"], [10.6, 14.2, 6, "91% I 5p"], [11.7, 18.8, 4, "53% Cl 3p, 41% I 5p"], [13.1, 15.5, 4, "36% I 5p, 35% Cl 3p"], [13.6, 18.0, 2, "47% Cl 3p, 25% I 5p"], [17.2, 13.7, 2, "30% Ge 4s, 23% I 5s"], [21.6, 10.6, 4, "86% I 5s"], [22.6, 9.5, 2, "67% I 5s"], [25.6, 13.1, 2, "76% Cl 3s"]], "BEB_cross_section_Å²": {"10 eV": 0.022, "12 eV": 2.0, "15 eV": 6.27, "20 eV": 12.2, "30 eV": 19.0, "50 eV": 22.8, "70 eV": 22.5, "100 eV": 20.6, "200 eV": 14.9, "500 eV": 8.16, "1000 eV": 4.8}, "its_peak": {"eV": 56, "Å²": 22.9}, "BEB_rate_coefficient_for_Maxwellian_electrons_m³_per_s": {"kT = 2 eV": 9.9e-16, "kT = 3 eV": 7.6e-15, "kT = 5 eV": 4.4e-14, "kT = 10 eV": 2e-13}, "agreement": "Its first level, at 9.89 eV, is 1% below ωB97M-V's vertical ionisation energy without its spin–orbit shift. Its peak is 11% above that on Hartree–Fock's levels, and its rate at kT = 3 eV is 22% above theirs."}, "in_ωB97M-V": {"dipole_moment_D": 0.82, "mean_polarisability_Å³": 22.4}, "atoms_in_ωB97X-D3(BJ)_Å": "Ge 0.000 0.000 0.000; Cl 1.550 -1.168 -0.877; I 0.791 2.323 0.190; I -0.504 -0.928 2.223; I -1.980 -0.119 -1.456", "run_times": ["ωB97X-D3(BJ) relaxations of a neutral species, with its vibrations, and its single points in four functionals and with spin–orbit coupling, and its ions at that structure, its Hartree–Fock orbitals and its dipole in small fields, in PySCF (5 atoms): 944 s on 8 vCPUs (AMD EPYC).", "ωB97X-D3(BJ) single points of a neutral and its cation, with the neutral's Hartree–Fock orbitals and G0W0 levels, in PySCF (5 atoms): 241 s on 8 vCPUs (AMD EPYC)."]}